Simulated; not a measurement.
{"series": "On amorphous GaF₃, one Ga atom takes 3 of an anionic ligand in exchange for the surface's halide", "what_changes": "the ligand", "about": "These values are gathered from the members' own records, and the series may have further members that aren't given here. A pair of members is compared in the methods that have both. The methods disagree on it if two put it in opposite orders, each by more than any stated margin, and it's otherwise too close to tell if one is within that margin. Signs are counted likewise. A percentage is null where the mean size is within the margin. Agreement between methods doesn't show that they're right.", "quantities": [{"quantity": "the energy to take up the last ligand from its acid, in eV", "methods_and_checks": ["A model of a step in thermal atomic layer etching. Materials and reagents are varied systematically, so this pair needn't be a known or workable etch. Each value is the energy of its equation's right side less the left, so a large positive one is a very unfavourable step. What isn't in square brackets is a gas. Each gas is the one written molecule, though some would condense or form dimers, as those of Al and Ga do strongly. Plane-wave PAW DFT, with no zero-point terms. Learned potentials proposed the structures, r²SCAN+rVV10 converged them, and any other method is a single point on those. RPBE has no dispersion term, so can put a state that dispersion binds, as it does a large adsorbed molecule, far too high. This sort missed our check against the temperatures at which chlorosilanes and TiCl₄ begin to etch fluoride powders, which tests only an order. Over 17 cases, the energy of an atom's whole removal from one flat face in r²SCAN+rVV10 put 28 of 38 like pairs (74%) in the measured order, where the mark was 75% and chance gives 50%. Those cases rest on seven slabs, and no other ligand or sort of surface was tested. With two or more ligands on the atom, one search alone can miss a far lower form. "], "members": [{"member": "CH₃", "note": "[Ga with 2 CH₃] + CH₄ → [Ga with 3 CH₃] + HF. With 2 CH₃, the Ga atom has moved 3.4 Å from its site, and is already partly removed. With 3 CH₃, the Ga atom has moved 2.4 Å from its site, and is already partly removed. With 3 CH₃, a ligand is mainly bonded to a neighbouring Ga atom. By a learned potential, the surface with 3 CH₃ on its Ga atom and 3 F fewer is metastable by about 0.9 eV. Its own record lists a doubt.", "r²SCAN+rVV10": 1.9, "HSE06-D3(BJ)": 1.47, "rev-vdW-DF2": 1.48, "RPBE": 1.14, "ωB97M-V": 1.77}, {"member": "Cl", "note": "[Ga with 2 Cl] + HCl → [Ga with 3 Cl] + HF. Its own record lists a doubt.", "r²SCAN+rVV10": 0.05, "HSE06-D3(BJ)": 0.0, "rev-vdW-DF2": 0.04, "RPBE": 0.3, "ωB97M-V": 0.05}, {"member": "C₂H₅", "note": "[Ga with 2 C₂H₅] + C₂H₆ → [Ga with 3 C₂H₅] + HF. With 2 C₂H₅, the Ga atom has moved 3.4 Å from its site, and is already partly removed. With 3 C₂H₅, the Ga atom has moved 2.3 Å from its site, and is already partly removed. With 3 C₂H₅, a ligand is mainly bonded to a neighbouring Ga atom. By a learned potential, the surface with 3 C₂H₅ on its Ga atom and 3 F fewer is metastable by about 0.6 eV. Its own record lists a doubt.", "r²SCAN+rVV10": 1.85, "HSE06-D3(BJ)": 1.49, "rev-vdW-DF2": 1.46, "RPBE": 1.39, "ωB97M-V": 1.73}, {"member": "HCOO", "note": "[Ga with 2 HCOO] + HCOOH → [Ga with 3 HCOO] + HF. Its own record lists a doubt.", "r²SCAN+rVV10": 0.08, "HSE06-D3(BJ)": 0.05, "rev-vdW-DF2": 0.08, "RPBE": 0.58, "ωB97M-V": 0.03}, {"member": "Me₂amd", "note": "[Ga with 2 Me₂amd] + H(Me₂amd) → [Ga with 3 Me₂amd] + HF. With 3 Me₂amd, the Ga atom has moved 3.9 Å from its site, and is already partly removed. Me₂amd is N,N'-dimethylacetamidinate. By a learned potential, the surface with 3 Me₂amd on its Ga atom and 3 F fewer is metastable by about 0.8 eV. Its own record lists a doubt.", "r²SCAN+rVV10": 0.28, "HSE06-D3(BJ)": 0.26, "rev-vdW-DF2": 0.04, "RPBE": 0.55, "ωB97M-V": 0.16}, {"member": "acac", "note": "[Ga with 2 acac] + Hacac → [Ga with 3 acac] + HF. acac is acetylacetonate. By a learned potential, the surface with 2 acac on its Ga atom and 2 F fewer is metastable by about 0.3 eV. Its own record lists a doubt.", "r²SCAN+rVV10": 0.21, "HSE06-D3(BJ)": 0.15, "rev-vdW-DF2": 0.19, "RPBE": 1.27, "ωB97M-V": 0.02}, {"member": "hfac", "note": "[Ga with 2 hfac] + Hhfac → [Ga with 3 hfac] + HF. hfac is hexafluoroacetylacetonate. By a learned potential, the surface with 3 hfac on its Ga atom and 3 F fewer is metastable by about 1.3 eV. Its own record lists a doubt.", "r²SCAN+rVV10": 0.54, "HSE06-D3(BJ)": 1.07, "rev-vdW-DF2": 0.79, "RPBE": 2.85, "ωB97M-V": 0.46}], "agreement": {"margin": 0.03, "all methods but RPBE": {"on_each_member's_sign": {"agree": 4, "disagree": 0, "too_close_to_tell": 3}, "on_each_pair's_order": {"agree": 14, "disagree": 2, "too_close_to_tell": 5}}, "all methods": {"on_each_member's_sign": {"agree": 4, "disagree": 0, "too_close_to_tell": 3}, "on_each_pair's_order": {"agree": 11, "disagree": 6, "too_close_to_tell": 4}}, "HSE06-D3(BJ) against r²SCAN+rVV10": {"on_each_member's_sign": {"agree": 6, "disagree": 0, "too_close_to_tell": 1}, "on_each_pair's_order": {"agree": 19, "disagree": 0, "too_close_to_tell": 2}, "mean_difference": -0.06, "mean_absolute_difference_as_percent_of_the_mean_size": 30.1, "mean_absolute_difference_in_changes_between_members_as_percent_of_their_mean_size": 38.1}, "rev-vdW-DF2 against r²SCAN+rVV10": {"on_each_member's_sign": {"agree": 7, "disagree": 0}, "on_each_pair's_order": {"agree": 16, "disagree": 2, "too_close_to_tell": 3}, "mean_difference": -0.119, "mean_absolute_difference_as_percent_of_the_mean_size": 27.1, "mean_absolute_difference_in_changes_between_members_as_percent_of_their_mean_size": 32.1}, "ωB97M-V against r²SCAN+rVV10": {"on_each_member's_sign": {"agree": 5, "disagree": 0, "too_close_to_tell": 2}, "on_each_pair's_order": {"agree": 18, "disagree": 0, "too_close_to_tell": 3}, "mean_difference": -0.0986, "mean_absolute_difference_as_percent_of_the_mean_size": 14.1, "mean_absolute_difference_in_changes_between_members_as_percent_of_their_mean_size": 8.2}, "RPBE against r²SCAN+rVV10": {"on_each_member's_sign": {"agree": 7, "disagree": 0}, "on_each_pair's_order": {"agree": 14, "disagree": 5, "too_close_to_tell": 2}, "mean_difference": 0.453, "mean_absolute_difference_as_percent_of_the_mean_size": 114.3, "mean_absolute_difference_in_changes_between_members_as_percent_of_their_mean_size": 132.7}}}, {"quantity": "the energy for the atom to leave with its ligands, in eV", "methods_and_checks": ["A model of a step in thermal atomic layer etching. Materials and reagents are varied systematically, so this pair needn't be a known or workable etch. Each value is the energy of its equation's right side less the left, so a large positive one is a very unfavourable step. What isn't in square brackets is a gas. Each gas is the one written molecule, though some would condense or form dimers, as those of Al and Ga do strongly. Plane-wave PAW DFT, with no zero-point terms. Learned potentials proposed the structures, r²SCAN+rVV10 converged them, and any other method is a single point on those. RPBE has no dispersion term, so can put a state that dispersion binds, as it does a large adsorbed molecule, far too high. This sort missed our check against the temperatures at which chlorosilanes and TiCl₄ begin to etch fluoride powders, which tests only an order. Over 17 cases, the energy of an atom's whole removal from one flat face in r²SCAN+rVV10 put 28 of 38 like pairs (74%) in the measured order, where the mark was 75% and chance gives 50%. Those cases rest on seven slabs, and no other ligand or sort of surface was tested. With two or more ligands on the atom, one search alone can miss a far lower form. "], "members": [{"member": "CH₃", "note": "[Ga with 3 CH₃] → [vacancy] + Ga(CH₃)₃. With 3 CH₃, the Ga atom has moved 2.4 Å from its site, and is already partly removed. With 3 CH₃, a ligand is mainly bonded to a neighbouring Ga atom. By a learned potential, the surface with 3 CH₃ on its Ga atom and 3 F fewer is metastable by about 0.9 eV. In r²SCAN+rVV10 the vacancy can heal by 0.1 eV. Its own record lists a doubt.", "r²SCAN+rVV10": 1.99, "HSE06-D3(BJ)": 1.98, "rev-vdW-DF2": 1.95, "RPBE": 1.4, "ωB97M-V": 1.97}, {"member": "Cl", "note": "[Ga with 3 Cl] → [vacancy] + GaCl₃. In r²SCAN+rVV10 the vacancy can heal by 0.1 eV. Its own record lists a doubt.", "r²SCAN+rVV10": 2.37, "HSE06-D3(BJ)": 2.09, "rev-vdW-DF2": 1.8, "RPBE": 0.54, "ωB97M-V": 2.25}, {"member": "C₂H₅", "note": "[Ga with 3 C₂H₅] → [vacancy] + Ga(C₂H₅)₃. With 3 C₂H₅, the Ga atom has moved 2.3 Å from its site, and is already partly removed. With 3 C₂H₅, a ligand is mainly bonded to a neighbouring Ga atom. By a learned potential, the surface with 3 C₂H₅ on its Ga atom and 3 F fewer is metastable by about 0.6 eV. In r²SCAN+rVV10 the vacancy can heal by 0.1 eV. Its own record lists a doubt.", "r²SCAN+rVV10": 2.19, "HSE06-D3(BJ)": 2.15, "rev-vdW-DF2": 2.13, "RPBE": 1.23, "ωB97M-V": 2.18}, {"member": "HCOO", "note": "[Ga with 3 HCOO] → [vacancy] + Ga(HCOO)₃. In r²SCAN+rVV10 the vacancy can heal by 0.1 eV. Its own record lists a doubt.", "r²SCAN+rVV10": 3.02, "HSE06-D3(BJ)": 2.79, "rev-vdW-DF2": 2.37, "RPBE": 0.82, "ωB97M-V": 3.02}, {"member": "Me₂amd", "note": "[Ga with 3 Me₂amd] → [vacancy] + Ga(Me₂amd)₃. With 3 Me₂amd, the Ga atom has moved 3.9 Å from its site, and is already partly removed. By a learned potential, the surface with 3 Me₂amd on its Ga atom and 3 F fewer is metastable by about 0.8 eV. In r²SCAN+rVV10 the vacancy can heal by 0.1 eV. Its own record lists a doubt.", "r²SCAN+rVV10": 4.01, "HSE06-D3(BJ)": 3.63, "rev-vdW-DF2": 3.61, "RPBE": 1.02, "ωB97M-V": 4.15}, {"member": "acac", "note": "[Ga with 3 acac] → [vacancy] + Ga(acac)₃. In r²SCAN+rVV10 the vacancy can heal by 0.1 eV. Its own record lists a doubt.", "r²SCAN+rVV10": 2.89, "HSE06-D3(BJ)": 2.58, "rev-vdW-DF2": 2.3, "RPBE": -0.61, "ωB97M-V": 3.01}, {"member": "hfac", "note": "[Ga with 3 hfac] → [vacancy] + Ga(hfac)₃. By a learned potential, the surface with 3 hfac on its Ga atom and 3 F fewer is metastable by about 1.3 eV. In r²SCAN+rVV10 the vacancy can heal by 0.1 eV. Its own record lists a doubt.", "r²SCAN+rVV10": 1.77, "HSE06-D3(BJ)": 0.74, "rev-vdW-DF2": 0.76, "RPBE": -3.05, "ωB97M-V": 1.72}], "agreement": {"margin": 0.03, "all methods but RPBE": {"on_each_member's_sign": {"agree": 7, "disagree": 0}, "on_each_pair's_order": {"agree": 18, "disagree": 2, "too_close_to_tell": 1}}, "all methods": {"on_each_member's_sign": {"agree": 5, "disagree": 2}, "on_each_pair's_order": {"agree": 10, "disagree": 10, "too_close_to_tell": 1}}, "HSE06-D3(BJ) against r²SCAN+rVV10": {"on_each_member's_sign": {"agree": 7, "disagree": 0}, "on_each_pair's_order": {"agree": 20, "disagree": 1}, "mean_difference": -0.326, "mean_absolute_difference_as_percent_of_the_mean_size": 12.5, "mean_absolute_difference_in_changes_between_members_as_percent_of_their_mean_size": 40.3}, "rev-vdW-DF2 against r²SCAN+rVV10": {"on_each_member's_sign": {"agree": 7, "disagree": 0}, "on_each_pair's_order": {"agree": 19, "disagree": 2}, "mean_difference": -0.474, "mean_absolute_difference_as_percent_of_the_mean_size": 18.2, "mean_absolute_difference_in_changes_between_members_as_percent_of_their_mean_size": 45.1}, "ωB97M-V against r²SCAN+rVV10": {"on_each_member's_sign": {"agree": 7, "disagree": 0}, "on_each_pair's_order": {"agree": 20, "disagree": 0, "too_close_to_tell": 1}, "mean_difference": 0.00857, "mean_absolute_difference_as_percent_of_the_mean_size": 2.5, "mean_absolute_difference_in_changes_between_members_as_percent_of_their_mean_size": 12.0}, "RPBE against r²SCAN+rVV10": {"on_each_member's_sign": {"agree": 5, "disagree": 2}, "on_each_pair's_order": {"agree": 11, "disagree": 10}, "mean_difference": -2.41, "mean_absolute_difference_as_percent_of_the_mean_size": 92.6, "mean_absolute_difference_in_changes_between_members_as_percent_of_their_mean_size": 199.7}}}, {"quantity": "the energy of the whole removal from this site, in eV", "methods_and_checks": ["A model of a step in thermal atomic layer etching. Materials and reagents are varied systematically, so this pair needn't be a known or workable etch. Each value is the energy of its equation's right side less the left, so a large positive one is a very unfavourable step. What isn't in square brackets is a gas. Each gas is the one written molecule, though some would condense or form dimers, as those of Al and Ga do strongly. Plane-wave PAW DFT, with no zero-point terms. Learned potentials proposed the structures, r²SCAN+rVV10 converged them, and any other method is a single point on those. RPBE has no dispersion term, so can put a state that dispersion binds, as it does a large adsorbed molecule, far too high. This sort missed our check against the temperatures at which chlorosilanes and TiCl₄ begin to etch fluoride powders, which tests only an order. Over 17 cases, the energy of an atom's whole removal from one flat face in r²SCAN+rVV10 put 28 of 38 like pairs (74%) in the measured order, where the mark was 75% and chance gives 50%. Those cases rest on seven slabs, and no other ligand or sort of surface was tested. With two or more ligands on the atom, one search alone can miss a far lower form. "], "members": [{"member": "CH₃", "note": "[surface] + 3 CH₄ → [vacancy] + Ga(CH₃)₃ + 3 HF. In r²SCAN+rVV10 the vacancy can heal by 0.1 eV. Its own record lists a doubt.", "r²SCAN+rVV10": 6.14, "HSE06-D3(BJ)": 5.47, "rev-vdW-DF2": 5.3, "RPBE": 4.55, "ωB97M-V": 5.79}, {"member": "Cl", "note": "[surface] + 3 HCl → [vacancy] + GaCl₃ + 3 HF. In r²SCAN+rVV10 the vacancy can heal by 0.1 eV. Its own record lists a doubt.", "r²SCAN+rVV10": 1.96, "HSE06-D3(BJ)": 1.43, "rev-vdW-DF2": 1.34, "RPBE": 0.6, "ωB97M-V": 1.8}, {"member": "C₂H₅", "note": "[surface] + 3 C₂H₆ → [vacancy] + Ga(C₂H₅)₃ + 3 HF. In r²SCAN+rVV10 the vacancy can heal by 0.1 eV. Its own record lists a doubt.", "r²SCAN+rVV10": 6.3, "HSE06-D3(BJ)": 5.67, "rev-vdW-DF2": 5.44, "RPBE": 4.85, "ωB97M-V": 5.98}, {"member": "HCOO", "note": "[surface] + 3 HCOOH → [vacancy] + Ga(HCOO)₃ + 3 HF. In r²SCAN+rVV10 the vacancy can heal by 0.1 eV. Its own record lists a doubt.", "r²SCAN+rVV10": 2.37, "HSE06-D3(BJ)": 2.19, "rev-vdW-DF2": 1.93, "RPBE": 1.59, "ωB97M-V": 2.33}, {"member": "Me₂amd", "note": "[surface] + 3 H(Me₂amd) → [vacancy] + Ga(Me₂amd)₃ + 3 HF. In r²SCAN+rVV10 the vacancy can heal by 0.1 eV. Its own record lists a doubt.", "r²SCAN+rVV10": 3.17, "HSE06-D3(BJ)": 2.74, "rev-vdW-DF2": 2.56, "RPBE": 2.51, "ωB97M-V": 3.09}, {"member": "acac", "note": "[surface] + 3 Hacac → [vacancy] + Ga(acac)₃ + 3 HF. In r²SCAN+rVV10 the vacancy can heal by 0.1 eV. Its own record lists a doubt.", "r²SCAN+rVV10": 1.82, "HSE06-D3(BJ)": 1.62, "rev-vdW-DF2": 1.55, "RPBE": 1.52, "ωB97M-V": 1.61}, {"member": "hfac", "note": "[surface] + 3 Hhfac → [vacancy] + Ga(hfac)₃ + 3 HF. In r²SCAN+rVV10 the vacancy can heal by 0.1 eV. Its own record lists a doubt.", "r²SCAN+rVV10": 1.5, "HSE06-D3(BJ)": 1.36, "rev-vdW-DF2": 1.26, "RPBE": 1.31, "ωB97M-V": 1.38}], "agreement": {"margin": 0.03, "all methods but RPBE": {"on_each_member's_sign": {"agree": 7, "disagree": 0}, "on_each_pair's_order": {"agree": 20, "disagree": 1}}, "all methods": {"on_each_member's_sign": {"agree": 7, "disagree": 0}, "on_each_pair's_order": {"agree": 19, "disagree": 2}}, "HSE06-D3(BJ) against r²SCAN+rVV10": {"on_each_member's_sign": {"agree": 7, "disagree": 0}, "on_each_pair's_order": {"agree": 20, "disagree": 1}, "mean_difference": -0.397, "mean_absolute_difference_as_percent_of_the_mean_size": 12.0, "mean_absolute_difference_in_changes_between_members_as_percent_of_their_mean_size": 11.6}, "rev-vdW-DF2 against r²SCAN+rVV10": {"on_each_member's_sign": {"agree": 7, "disagree": 0}, "on_each_pair's_order": {"agree": 20, "disagree": 1}, "mean_difference": -0.554, "mean_absolute_difference_as_percent_of_the_mean_size": 16.7, "mean_absolute_difference_in_changes_between_members_as_percent_of_their_mean_size": 13.1}, "ωB97M-V against r²SCAN+rVV10": {"on_each_member's_sign": {"agree": 7, "disagree": 0}, "on_each_pair's_order": {"agree": 21, "disagree": 0}, "mean_difference": -0.183, "mean_absolute_difference_as_percent_of_the_mean_size": 5.5, "mean_absolute_difference_in_changes_between_members_as_percent_of_their_mean_size": 6.2}, "RPBE against r²SCAN+rVV10": {"on_each_member's_sign": {"agree": 7, "disagree": 0}, "on_each_pair's_order": {"agree": 19, "disagree": 2}, "mean_difference": -0.904, "mean_absolute_difference_as_percent_of_the_mean_size": 27.2, "mean_absolute_difference_in_changes_between_members_as_percent_of_their_mean_size": 29.7}}}]}